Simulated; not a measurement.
{"formula": "Tl", "space_group": "P6_3/mmc", "property": "the elastic constants, and the bulk, shear and Young's moduli", "method": {"name": "small strains, starting from the crystal as relaxed in AM05", "program": "VASP 6.6.1", "run_in": "AM05", "as_run": ["VASP strained the relaxed crystal, in AM05."], "in_general": "The cell is strained slightly along each independent direction, its atoms are relaxed, and the elastic constants are read from the stresses, in the ground state's own method and magnetic order. The moduli are Hill's means for a dense polycrystal at 0 K. They say how a perfect crystal gives at first, and nothing of when it yields or breaks. Our DFT code, VASP or ABINIT gives the forces and stresses, and our own scripts fit the constants to them. Outside our DFT code they also relax the atoms, and they correct VASP's stress for its cutoff."}, "notes": ["VASP strained the relaxed crystal, in AM05."], "structure": {"cell": {"a": 3.484, "c": 5.522}, "sites": [["Tl", "2c", "1/3", "2/3", 0.25]], "relaxed_in": "AM05", "starting_structure": "a measured one from the Crystallography Open Database"}, "values": {"bulk_modulus_in_GPa": 33, "shear_modulus_in_GPa": 7.1, "Young's_modulus_in_GPa": 20}, "notes_on_the_results": {"notes": ["Elastic constants in GPa (atoms relaxed under strains of about 2%, x along a and y in the plane of a and b): C₁₁ = 39.1, C₁₂ = 30.8, C₁₃ = 25.9, C₃₃ = 55.4, C₄₄ = 8.8.", "A polycrystal, by Hill's mean: bulk modulus 33.0 GPa, shear modulus 7.1 GPa, Young's modulus 19.8 GPa, Poisson's ratio 0.40."]}, "run_times": {"this_calculation": ["The learned potential PET-OMat, finite-difference Hessian to precondition DFT's relaxation, 4 runs (2 atoms): 1 to 12 s each on 4 vCPUs (AMD EPYC), summing to 25 s.", "VASP, AM05 relaxation in a fixed cell for the elastic constants, 4 runs (2 atoms, 7,935 k-points): from 78 s (1 step) to 18 min (3 steps) on 4 vCPUs, summing to 38 min.", "Together these used 2.6 vCPU-hours."]}}